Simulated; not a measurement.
{"formula": "Ba2MnTe3", "space_group": "Cmcm", "property": "band gap", "method": {"name": "HSE06, without phonons or spin–orbit coupling, but for the values that name the coupling", "program": "dft", "known_error": "In our tests on eight chalcogenides of divalent manganese, HSE06 missed the measured gap by 0.3 eV on average, and was about 1 eV too narrow in the one oxide."}, "notes": ["Whether the gap is direct is judged in the zone of the magnetic cell, which is twice as large as the crystal's primitive cell and folds its bands.", "That is with the moments along c, and is only an estimate, since a magnet's band edges may be other states in the two methods.", "The remaining notes are on the crystal's structure and ground state.", "r²SCAN+rVV10 can choose the wrong magnetic order, or give one to a crystal that really has none."], "caution": "The crystal's structure or ground state is in some doubt; see the notes after the results.", "values": {"band_gap_eV": 2.1, "gap_type": "indirect", "least_direct_gap_eV": 2.21, "band_gap_with_spin_orbit_eV": 1.92}, "structure": {"cell": {"a": 4.697, "b": 14.818, "c": 13.189}, "sites": [["Ba", "4a", 0, 0, 0], ["Ba", "4c", 0, 0.2514, 0.25], ["Mn", "4c", 0, 0.5385, 0.25], ["Te", "4c", 0, 0.9327, 0.25], ["Te", "8f", 0, 0.3495, 0.5876]], "relaxed_in": "r²SCAN+rVV10", "starting_structure": "a calculated one from the Open Quantum Materials Database"}, "ground_state": {"method": "r²SCAN+rVV10", "program": "dft", "energy_above_hull_meV_per_atom": 57, "band_gap_eV": 1.64, "band_gap_with_spin_orbit_eV": 1.46, "magnetic_order": "antiferromagnetic"}, "notes_on_the_results": {"notes": ["The gap with spin–orbit coupling is HSE06's, less the 0.18 eV that the coupling takes from the gap in r²SCAN+rVV10 on this structure.", "The remaining notes are on the crystal's structure and ground state.", "The crystal lies 57 meV per atom above another structure of this formula, a measured one (COD 7221357) in space group Pnma.", "The ground state's band edges weren't searched for again with spin–orbit coupling, so its gap with that may be too wide."]}, "run_times": {"this_property": ["HSE06 single point with band energies (24 atoms, 6 k-points, bands at 8 k-points, spin-polarised): 60 s on 32 vCPUs (AMD EPYC).", "PBEsol+U single point (24 atoms, 4 k-points, spin-polarised): 13 s on 4 vCPUs (AMD EPYC).", "HSE06 single point (24 atoms, 6 k-points, spin-polarised): 37 s on 32 vCPUs (AMD EPYC).", "Together these used 53 vCPU-minutes."]}}